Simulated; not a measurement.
{"formula": "Sc5Ru4Rh", "space_group": "P4/mmm", "property": "relaxed structure and formation energy", "method": {"name": "r²SCAN", "program": "dft", "known_error": "On alloys and other crystals with few anions or none in our tests, it missed measured formation enthalpies by 0.05 eV per atom and volumes by 1.5% on average. Its competing phases and elements may have used one too. Put on one zero, their energies agreed within 0.13 meV per atom in nine of ten, but about one magnetic run in fifty ended in another state."}, "notes": ["A learned potential took the relaxation's first steps, and DFT finished it. No distortion of lower symmetry was looked for, except any that an order of spins or orbitals brings, so the crystal may be unstable against one.", "The hull is built from a list of measured and predicted phases of these elements, in the same method. Most of those were relaxed by a learned potential and then loosely by DFT, which in a few left the potential's cell as it was.", "In our tests the cohesive energies of 22 transition metals missed by 0.4 eV per atom on average, and a compound carries its elements' errors in proportion.", "The states at the Fermi level are averaged over about 0.1 eV.", "A label such as Sc1 counts that element's sites, in the structure's order.", "The formation energy is relative to hcp Sc (ferromagnetic in r²SCAN, unlike the real metal; the moments lower that metal by about 40 meV per Sc atom), hcp Ru and fcc Rh.", "Our list of phases has no other structure of this formula, so none was compared."], "values": {"formation_energy_eV_per_atom": -0.678, "energy_above_hull_meV_per_atom": 3, "cohesive_energy_eV_per_atom": 5.75, "band_gap_eV": 0.0, "states_at_fermi_level_per_eV_per_atom": 0.59, "unenhanced_sommerfeld_coefficient_mJ_per_K2_per_mol_of_atoms": 1.4, "density_g_per_cm3": 7.45, "volume_Å3_per_atom": 16.31, "magnetic_order": "none", "dimensions_of_bonding": 3, "is_polar": false, "nearest_neighbours_Å": {"Sc–Ru": 2.74, "Sc–Rh": 2.79}, "neighbours": {"Sc1": "8 Ru at 2.77 Å and 6 Sc (2 at 3.18 and 4 at 3.19 Å)", "Sc2": "8 Ru (4 at 2.76 and 4 at 2.78 Å) and 6 Sc (1 at 3.17, 1 at 3.18 and 4 at 3.19 Å)", "Sc3": "4 Ru at 2.74 Å, 4 Rh at 2.79 Å and 6 Sc (1 at 3.17, 4 at 3.19 and 1 at 3.28 Å)", "Ru1": "8 Sc (4 at 2.76 and 4 at 2.77 Å) and 6 Ru (4 at 3.19, 1 at 3.20 and 1 at 3.21 Å)", "Ru2": "8 Sc (4 at 2.74 and 4 at 2.78 Å), 1 Rh at 3.18 Å and 5 Ru (4 at 3.19 and 1 at 3.21 Å)", "Rh": "8 Sc at 2.79 Å, 2 Ru at 3.18 Å and 4 Rh at 3.19 Å"}, "lowest_mixture_of_other_formulas": [{"formula": "Sc6Ru5Rh", "space_group": "Immm", "share_of_atoms": 0.6, "formation_energy_eV_per_atom": -0.662, "structure_is_from": "Alexandria"}, {"formula": "Sc4Ru3Rh", "space_group": "I4/mmm", "share_of_atoms": 0.4, "formation_energy_eV_per_atom": -0.711, "structure_is_from": "Alexandria"}], "energy_above_that_mixture_meV_per_atom": 3}, "structure": {"cell": {"a": 3.195, "c": 15.985}, "sites": [["Sc", "1a", 0, 0, 0], ["Sc", "2g", 0, 0, 0.1992], ["Sc", "2g", 0, 0, 0.3974], ["Ru", "2h", 0.5, 0.5, 0.1002], ["Ru", "2h", 0.5, 0.5, 0.3008], ["Rh", "1d", 0.5, 0.5, 0.5]], "relaxed_in": "r²SCAN", "before_relaxation": {"source": "a calculated one from the Alexandria database", "space_group": "P4/mmm", "cell": {"a": 3.212, "c": 16.085}, "sites": [["Sc", "1a", 0, 0, 0], ["Sc", "2g", 0, 0, 0.199], ["Sc", "2g", 0, 0, 0.3963], ["Ru", "2h", 0.5, 0.5, 0.0996], ["Ru", "2h", 0.5, 0.5, 0.3003], ["Rh", "1d", 0.5, 0.5, 0.5]]}}, "notes_on_the_results": {"notes": ["The relaxed crystal is itself among the listed phases, one from Alexandria.", "No lower state came from starting with parallel or opposed spins."]}, "run_times": {"relaxation_and_ground_state": ["The learned potential PET-MAD, first guess at the structure, which DFT may not use (10 atoms): 12 s on 4 vCPUs (AMD EPYC).", "r²SCAN single point, 7 runs (10 atoms): from 11 s (50 k-points, spin-polarised) to 31 s (256 k-points, spin-polarised, light settings) on 4 vCPUs (AMD EPYC), summing to 2.2 min.", "r²SCAN single point, 4 runs (20 atoms, 128 k-points, spin-polarised, light settings): 14 to 22 s each on 16 vCPUs (AMD EPYC), summing to 73 s.", "r²SCAN relaxation (10 atoms, 256 k-points, 4 steps): 8 s on 16 vCPUs (AMD EPYC).", "r²SCAN single point with band energies (10 atoms, 288 k-points, bands at 162 k-points): 10 s on 16 vCPUs (AMD EPYC).", "Together these used 34 vCPU-minutes."]}}